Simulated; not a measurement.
{"formula": "C20H12Cd3N2O12", "space_group": "P-1", "property": "Bader charges", "method": {"name": "r²SCAN+rVV10, with Bader's analysis of the density", "program": "our DFT code", "known_error": "In our tests on over 100 crystals, our DFT code's and VASP's mean charges of an element differed by 0.01 e in the median, and by about 0.3 e at most, in perchlorates, where our DFT code's match a calculation with all the electrons."}, "notes": ["Sites are numbered by element in the order of the structure's list, and are given only where an element's atoms differ by 0.05 e or more.", "A Bader charge is not an oxidation state: in a salt it's usually smaller, and in an alloy it also counts how the atoms share the space.", "Our own script averages the atoms' charges, and gives any maximum of the density on a bond between two like atoms of a non-metal or metalloid to those atoms.", "The remaining notes are on the crystal's structure and ground state.", "The gap in r²SCAN+rVV10 is typically 20 to 30% too narrow, by our tests."], "structure": {"cell": {"a": 8.072, "b": 8.022, "c": 8.332, "alpha": 73.99, "beta": 81.93, "gamma": 65.85}, "sites": [["N", "2i", 0.3452, 0.2535, 0.3224], ["H", "2i", 0.1244, 0.5721, 0.1069], ["H", "2i", 0.1391, 0.1453, 0.5576], ["H", "2i", 0.3709, 0.4556, 0.6494], ["H", "2i", 0.3964, 0.1891, 0.4384], ["H", "2i", 0.4024, 0.423, 0.0972], ["H", "2i", 0.4954, 0.4274, 0.2747], ["Cd", "1a", 0, 0, 0], ["Cd", "2i", 0.3868, 0.9907, 0.2075], ["C", "2i", 0.057, 0.5055, 0.2101], ["C", "2i", 0.0629, 0.2663, 0.462], ["C", "2i", 0.1252, 0.6666, 0.5329], ["C", "2i", 0.1327, 0.4258, 0.7814], ["C", "2i", 0.1547, 0.3494, 0.3316], ["C", "2i", 0.2163, 0.7727, 0.4038], ["C", "2i", 0.2243, 0.5114, 0.6547], ["C", "2i", 0.2377, 0.267, 0.9149], ["C", "2i", 0.3578, 0.819, 0.8198], ["C", "2i", 0.4647, 0.3378, 0.2161], ["O", "2i", 0.1443, 0.8654, 0.2648], ["O", "2i", 0.1566, 0.1795, 0.0253], ["O", "2i", 0.239, 0.7713, 0.9118], ["O", "2i", 0.3409, 0.9872, 0.7581], ["O", "2i", 0.3633, 0.7737, 0.441], ["O", "2i", 0.406, 0.2256, 0.9249]], "relaxed_in": "r²SCAN+rVV10", "starting_structure": "a measured one from the Crystallography Open Database"}, "values": {"mean_charges_e": {"N": -1.2, "H": 0.16, "Cd": 1.4, "C": 0.57, "O": -1.26}, "charges_of_unlike_sites_e": {"H1": 0.11, "H2": 0.12, "H3": 0.1, "H4": 0.43, "H5": 0.1, "H6": 0.08, "Cd1": 1.46, "Cd2": 1.36, "C1": -0.01, "C2": -0.03, "C3": 0.0, "C4": 0.01, "C5": 0.36, "C6": 1.68, "C7": -0.01, "C8": 1.66, "C9": 1.74, "C10": 0.32}, "mean_basin_volumes_Å3": {"N": 11.0, "H": 5.0, "Cd": 15.0, "C": 8.2, "O": 15.3}}, "ground_state": {"method": "r²SCAN+rVV10", "program": "our DFT code", "energy_above_hull_meV_per_atom": 169, "magnetic_order": "none"}, "run_times": {"this_property": ["Our DFT code, r²SCAN+rVV10 single point with Bader charges (49 atoms, 100 k-points): 40 s on 16 vCPUs (AMD EPYC)."]}}